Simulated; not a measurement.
{"formula": "USi2", "space_group": "P6/mmm", "property": "magnetic ground state among collinear orders", "method": {"name": "r²SCAN", "program": "dft", "known_error": "On compounds of Ce, Yb and the actinides in our tests, it told rightly whether a magnet has a net moment or is an antiferromagnet in 29 of 41, and gave moments to 30 of 43 that have no magnetic order."}, "notes": ["The moments are spins alone, and a site's is that within a sphere whose radius is about 0.4 of its atom's shortest bond.", "The values with spin–orbit coupling rest on a further run, with no atom moved and the spins started along c. All the others leave it out.", "A partly filled 5f shell has several states in r²SCAN, and a calculation can end in one that is up to 0.1 eV per atom above the lowest, with another gap and another ranking of the magnetic orders. In our tests, r²SCAN's volumes for metals with moments on uranium ran from 4% too small to 7% too large.", "The moments on uranium are the spins alone, without the orbital moment, which opposes the spin and is usually as large or larger. The real moments on uranium, and their order, may be quite different, and in many such metals they vanish.", "The fillings of the 5f orbitals in these states weren't compared, so some of the difference between them may not be a coupling of the spins.", "DFT can miss strong correlation in the 5f bands of uranium, so the real states at the Fermi level may be quite different.", "r²SCAN can give a metal moments that are too large, or that the real one lacks, and can choose the wrong order."], "caution": "Some of these results are doubtful; see the notes after them.", "structure": {"cell": {"a": 4.017, "c": 3.986}, "sites": [["U", "1a", 0, 0, 0], ["Si", "2d", "1/3", "2/3", 0.5]], "relaxed_in": "r²SCAN", "starting_structure": "a measured one from the Crystallography Open Database"}, "values": {"magnetic_order": "antiferromagnetic", "kind_of_order_is_decided_in_this_method": true, "net_moment_μB_per_formula_unit": 0.0, "site_moments_μB": {"U": [2.14, -2.14]}, "with_spin_orbit": {"sizes_of_spin_moments_μB": {"U": 1.89}}, "without_it_on_the_same_k_points": {"sizes_of_spin_moments_μB": {"U": 2.13}}, "list_of_orders_from_another_structure_or_filling": [{"order": "the ground state's order (spins opposed in 2/3 of the U–U pairs at 3.98 Å, all at 4.08 Å and 1/3 at 6.90 Å)", "energy_meV_per_magnetic_atom": -64}, {"order": "spins opposed in 2/3 of the U–U pairs at 3.98 Å, half at 4.08 Å and 1/3 at 6.90 Å", "energy_meV_per_magnetic_atom": -62}, {"order": "spins opposed in 2/3 of the U–U pairs at 3.98 Å, none at 4.08 Å and 1/3 at 6.90 Å", "energy_meV_per_magnetic_atom": -49}, {"order": "spins opposed in none of the U–U pairs at 3.98 Å, all at 4.08 Å and none at 6.90 Å", "energy_meV_per_magnetic_atom": -46}, {"order": "parallel spins", "energy_meV_per_magnetic_atom": 0}]}, "ground_state": {"method": "r²SCAN", "program": "dft", "energy_above_hull_meV_per_atom": 0}, "notes_on_the_results": {"notes": ["By their coarse meshes of k-points, the list's energies can be several meV off.", "The runs in the list of orders had another structure, spin state or filling of the orbitals than the ground state, so their energies don't measure the coupling of its spins.", "Spins are opposed in all of the U–U pairs at 3.99 Å and in 2/3 at 4.02 Å.", "This is the lowest state found from eight collinear starts. The list's distances and energies, per U, are from rougher runs with fewer k-points, on the structure to which parallel spins first relaxed. With the full k-points, this state lies 59 meV per U below parallel spins. The list leaves out further states, from −24 up.", "Parallel spins gain 23 meV per U by a distortion that changes the crystal's symmetry, to which an opposed order led, and the comparison allows for that. Much of that gain may come from another filling of the f orbitals, and not from the atoms' moves.", "In its magnetic order, a distortion strains the crystal by up to 0.4%, which is averaged out in the structure that is given."]}}